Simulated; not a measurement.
{"formula": "La3Fe2Sn7", "space_group": "Cmmm", "property": "Bader charges", "method": {"name": "r²SCAN, with Bader's analysis of the density", "program": "our DFT code", "known_error": "In our tests on over 100 crystals, our DFT code's and VASP's mean charges of an element differed by 0.01 e in the median, and by about 0.3 e at most, in perchlorates, where our DFT code's match a calculation with all the electrons."}, "notes": ["Sites are numbered by element in the order of the structure's list, and are given only where an element's atoms differ by 0.05 e or more.", "A Bader charge is not an oxidation state: in a salt it's usually smaller, and in an alloy it also counts how the atoms share the space.", "Our own script averages the atoms' charges, and gives any maximum of the density on a bond between two like atoms of a non-metal or metalloid to those atoms.", "Electrons between the atoms, as in an electride, count as an atom's unless the density has a maximum there.", "The values leave out spin–orbit coupling.", "The remaining notes are on the crystal's structure and ground state.", "r²SCAN puts the magnetic metals Cr, Fe and Co too low in energy beside many of their compounds, so one that has been made can seem unstable, most of all where that element is among its competing phases.", "r²SCAN can give a metal moments that are too large, or that the real one lacks, and can choose the wrong order."], "caution": "The crystal's structure or ground state is in some doubt; see the notes after the results.", "structure": {"cell": {"a": 4.692, "b": 27.876, "c": 4.701}, "sites": [["La", "2a", 0, 0, 0], ["La", "4j", 0, 0.3163, 0.5], ["Fe", "4i", 0, 0.1274, 0], ["Sn", "2c", 0.5, 0, 0.5], ["Sn", "4i", 0, 0.2187, 0], ["Sn", "4i", 0, 0.4112, 0], ["Sn", "4j", 0, 0.089, 0.5]], "relaxed_in": "r²SCAN", "starting_structure": "a calculated one from the Alexandria database"}, "values": {"mean_charges_e": {"La": 1.42, "Fe": -0.18, "Sn": -0.56}, "charges_of_unlike_sites_e": {"La1": 1.36, "La2": 1.46, "Sn1": -0.43, "Sn2": -0.88, "Sn3": -0.42, "Sn4": -0.45}, "mean_basin_volumes_Å3": {"La": 24.2, "Fe": 16.3, "Sn": 28.9}}, "ground_state": {"method": "r²SCAN", "program": "our DFT code", "energy_above_hull_meV_per_atom": 74, "magnetic_order": "antiferromagnetic"}, "notes_on_the_results": {"notes": ["The remaining notes are on the crystal's structure and ground state.", "In its magnetic order, a distortion shifts atoms by up to 0.02 Å, which is averaged out in the structure that is given."]}, "run_times": {"this_property": ["Our DFT code, r²SCAN single point with Bader charges (24 atoms, 168 k-points, spin-polarised): 3.7 min on 16 vCPUs (AMD EPYC)."]}}